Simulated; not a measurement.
{"material": "amorphous SiO₂/largely crystalline HfO₂ with an oxide layer of 50% Mo and 50% P", "family": "dipole layers between amorphous silica and largely crystalline hafnia", "design": {"dopant": "Mo", "codopant": "P", "share": 50}, "added_cations_1e14_per_cm2": {"Mo": 3.63, "P": 3.63}, "method": "Learned potentials made this structure. NEP89 quenched the two films, and PET-MAD relaxed them, and then, with every mass set to 25 u, melted the middle of the stack at 5000 K, held it at 3200 K for 4.5 ps, cooled it to 1400 K in 9 ps and then to 100 K, and relaxed it. r²SCAN at 500 eV (PAW, Γ point, dipole correction) then relaxed it for up to 12 steps, towards 0.12 eV/Å. Atoms tagged 0 stayed where the potentials put them, and those tagged 2 moved as one body. The undoped stacks' and crystalline oxides' values were calculated beforehand in the DFT code, with the same PAW files. A threshold shift is the vacuum step of a blank, which is the same stack with a layer of HfO₂, less this stack's. In trials with P alone, no chain of bonds joined the silica to the hafnia in 3 of 16 cells. The shift of such a cell is that of two separate faces with the oxide between them, and not of a bonded gate stack.", "check_against_measurements": "This method missed its check: for six elements, differences between mean shifts were 0.32 V off, where 0.25 was allowed and predicting no change gives 0.44. That supports a large change's direction, and not its size. The other quantities are unchecked. No measured shift was compared for Mo. No measured shift was compared for P.", "limits": "There is no silicon channel, gate metal or fixed charge, and the layer was put at the interface by hand. The potentials have no explicit long-range electrostatics. PET-MAD's energies favour large dipoles more than r²SCAN's do, so it probably exaggerates differences between layers. The slab's free faces can set its gap. The melt's height is fixed by an assumed volume for each oxide, which the added thickness mostly repeats.", "note": "This is one small glass. Its step scatters from glass to glass by 0.6 to 1.2 V, depending on the layer, so only the mean of many is a prediction. A state's shares are as the DFT code divides it among the atoms, and another division would give other shares.", "zero_of_the_shifts": "The blank only adds HfO₂ to HfO₂, which should shift nothing, yet its vacuum step lies 0.26 ± 0.05 V from that of the stack with no layer, for an unknown cause. So the zero of these shifts is unsure by about that much, and those from the blank were mostly more negative than the measured ones.", "threshold_shift_of_all_cells_V": {"mean": -0.335, "standard_error": 0.084, "cells": 124, "mean_from_the_stack_with_no_layer": -0.061}, "r2SCAN": {"vacuum_step_hafnia_less_silica_eV": -0.522, "slab_gap_eV": 2.618, "highest_filled_state_shares": {"Si": 0.0, "O": 0.95, "Hf": 0.03, "P": 0.0, "Mo": 0.01}, "lowest_empty_state_shares": {"Si": 0.0, "O": 0.37, "Hf": 0.04, "P": 0.0, "Mo": 0.58}, "threshold_shift_V": -1.31, "largest_force_left_eV_per_angstrom": 0.097, "dopants": {"Mo": {"effective_coordination_number": 3.97, "oxygen_bond_angstrom": 1.802, "share_of_its_oxygens_on_Si": 0.11, "share_of_its_oxygens_on_Hf": 0.67}, "P": {"effective_coordination_number": 3.9, "oxygen_bond_angstrom": 1.537, "share_of_its_oxygens_on_Si": 0.44, "share_of_its_oxygens_on_Hf": 0.44}}, "Si_O_Si_bridges": 43, "oxygens_on_one_Si": 10, "O_O_bonds": 0}, "structure_from_the_learned_potentials": {"cell_angstrom": [10.5, 10.5, 31.0], "elements": "Si O O O O Si O Si O O O O O O O O Si O O O O Si Si O Si Si Si Si O O O O O O O O O Si O O O Si Si O O O Si O Si Si Si Si O O Si O O O O O O O Si Si O O Si Si O Si O O Hf O O O Hf O O Hf O Hf Hf Hf O O O Hf Hf Hf O O O O O O O O O O O Hf O Hf Hf O O O Hf Hf O Hf O Hf O O O O O Hf Hf O O O O O Hf O O O O Hf Hf O Hf O O O O O O O Hf Hf P P O O O O O Mo O P Mo O O O P O Mo Mo O O O O O O O O O O O O", "tags": "111110011001101000000000011101110111111111001001100110110110101100000001212111111121211212121212122122221121111111212222212221112212211122221222111111111111111111111111111111", "positions_angstrom": [[1.549, 8.748, 12.887], [4.364, 7.75, 14.633], [8.088, 9.961, 13.365], [1.978, 7.405, 12.041], [4.1, 0.248, 10.532], [8.188, 0.898, 7.024], [1.486, 5.811, 5.375], [2.72, 0.497, 11.304], [0.015, 9.205, 12.607], [5.612, 6.841, 7.372], [10.018, 4.666, 8.635], [7.978, 3.003, 10.172], [6.769, 3.046, 13.409], [2.063, 1.444, 7.995], [8.661, 9.084, 10.727], [3.98, 1.221, 6.047], [5.26, 0.381, 6.617], [0.76, 6.857, 7.691], [5.217, 0.581, 8.218], [10.128, 4.132, 6.128], [8.543, 2.496, 7.351], [6.962, 6.324, 8.17], [1.515, 7.2, 6.284], [6.756, 0.891, 6.212], [4.861, 9.972, 9.326], [1.513, 5.919, 11.6], [9.379, 2.228, 10.64], [8.243, 0.179, 14.841], [9.312, 0.175, 6.05], [0.166, 5.673, 12.442], [5.776, 4.152, 11.366], [3.758, 10.218, 15.043], [3.102, 7.544, 6.498], [9.189, 0.935, 11.583], [4.167, 3.238, 13.189], [2.531, 9.985, 12.516], [6.237, 9.41, 9.953], [7.922, 3.16, 14.57], [1.556, 0.069, 10.271], [10.309, 1.728, 9.39], [6.69, 5.426, 9.483], [4.668, 6.17, 14.953], [1.259, 4.335, 6.089], [4.125, 8.691, 8.633], [1.427, 5.83, 9.998], [7.865, 5.227, 7.305], [2.407, 1.551, 6.365], [3.623, 0.361, 19.745], [5.596, 4.029, 12.957], [0.943, 5.465, 8.512], [9.067, 4.085, 7.384], [7.73, 9.158, 9.381], [5.514, 5.444, 13.76], [0.387, 9.993, 7.914], [9.107, 9.893, 12.083], [8.67, 1.726, 14.635], [1.448, 0.438, 5.669], [9.295, 9.82, 15.646], [2.58, 4.651, 11.884], [7.754, 7.709, 8.603], [10.12, 3.316, 11.599], [8.077, 10.421, 8.369], [7.201, 4.4, 10.618], [9.5, 4.556, 12.468], [0.643, 8.482, 5.732], [5.111, 9.277, 6.293], [0.287, 9.986, 6.291], [4.492, 8.036, 7.176], [2.027, 2.975, 5.631], [0.948, 0.635, 8.916], [1.867, 4.512, 7.592], [9.048, 4.19, 13.972], [8.476, 9.551, 24.086], [8.697, 0.881, 20.059], [4.596, 9.544, 25.572], [3.395, 2.512, 21.929], [7.679, 9.534, 19.801], [7.819, 7.003, 16.166], [6.341, 0.485, 20.598], [7.281, 2.391, 20.417], [8.813, 7.684, 19.924], [4.747, 7.552, 21.539], [0.642, 0.79, 25.183], [2.352, 9.359, 20.124], [7.361, 0.802, 23.803], [0.727, 5.938, 21.5], [5.0, 1.289, 17.139], [5.893, 0.797, 25.197], [7.409, 6.222, 19.992], [3.234, 6.035, 24.092], [3.712, 9.476, 21.926], [1.787, 9.537, 25.61], [7.089, 5.196, 17.972], [4.596, 6.039, 25.574], [3.551, 5.968, 22.088], [1.788, 6.035, 25.611], [10.015, 2.216, 18.027], [7.041, 6.051, 25.625], [1.791, 2.536, 25.61], [8.291, 4.292, 20.136], [4.646, 4.295, 23.609], [0.644, 7.788, 25.188], [4.642, 0.792, 23.611], [0.643, 4.288, 25.186], [5.93, 3.511, 17.524], [8.795, 9.522, 21.878], [4.599, 2.547, 25.566], [9.274, 9.664, 18.354], [2.898, 0.363, 17.05], [10.12, 7.76, 21.439], [7.089, 3.575, 15.866], [9.986, 0.76, 21.528], [3.442, 7.578, 19.98], [9.879, 4.409, 21.4], [9.889, 0.802, 23.599], [8.795, 2.563, 21.997], [9.893, 7.796, 23.604], [4.646, 7.787, 23.614], [9.846, 9.551, 25.557], [5.892, 4.297, 25.199], [8.479, 6.051, 24.092], [6.54, 7.385, 18.393], [7.364, 7.799, 23.806], [7.042, 2.548, 25.619], [7.038, 9.549, 25.616], [6.458, 8.211, 20.8], [4.561, 4.168, 21.42], [8.703, 6.087, 21.916], [2.115, 0.787, 23.795], [9.847, 6.046, 25.565], [1.531, 9.976, 18.407], [8.477, 2.552, 24.088], [3.232, 9.538, 24.093], [2.282, 2.082, 18.311], [4.581, 0.89, 21.433], [1.166, 0.221, 16.137], [9.89, 4.299, 23.603], [2.119, 7.786, 23.802], [7.364, 4.304, 23.808], [2.115, 4.287, 23.797], [5.857, 5.767, 21.133], [9.849, 2.547, 25.559], [5.895, 7.795, 25.201], [3.232, 2.539, 24.088], [6.412, 0.668, 17.25], [2.695, 3.336, 12.714], [2.508, 2.089, 11.779], [5.661, 3.418, 19.515], [3.15, 8.671, 16.733], [1.78, 3.407, 13.894], [1.215, 3.966, 16.843], [2.015, 6.098, 19.677], [3.152, 4.713, 19.962], [3.329, 8.788, 15.226], [2.644, 3.78, 15.899], [2.942, 2.086, 15.714], [5.442, 6.13, 16.395], [3.246, 5.395, 15.008], [6.82, 6.548, 17.129], [4.019, 3.987, 17.047], [0.816, 2.893, 18.832], [0.006, 9.522, 17.079], [8.217, 5.138, 11.647], [0.849, 9.761, 21.421], [7.188, 1.849, 17.925], [6.525, 9.938, 18.098], [6.87, 0.328, 15.787], [0.53, 2.391, 20.632], [2.06, 6.198, 18.018], [1.988, 8.436, 14.441], [0.982, 7.751, 19.904], [5.947, 2.644, 21.865], [0.478, 4.662, 19.431], [0.354, 7.91, 16.839]]}, "structure_after_r2SCAN": {"cell_angstrom": [10.5, 10.5, 31.0], "elements": "Si O O O O Si O Si O O O O O O O O Si O O O O Si Si O Si Si Si Si O O O O O O O O O Si O O O Si Si O O O Si O Si Si Si Si O O Si O O O O O O O Si Si O O Si Si O Si O O Hf O O O Hf O O Hf O Hf Hf Hf O O O Hf Hf Hf O O O O O O O O O O O Hf O Hf Hf O O O Hf Hf O Hf O Hf O O O O O Hf Hf O O O O O Hf O O O O Hf Hf O Hf O O O O O O O Hf Hf P P O O O O O Mo O P Mo O O O P O Mo Mo O O O O O O O O O O O O", "tags": "111110011001101000000000011101110111111111001001100110110110101100000001212111111121211212121212122122221121111111212222212221112212211122221222111111111111111111111111111111", "positions_angstrom": [[1.619, 8.589, 12.822], [4.361, 7.196, 14.491], [8.15, 9.706, 13.229], [2.01, 7.266, 11.939], [4.098, 0.216, 10.53], [8.188, 0.898, 7.024], [1.486, 5.811, 5.375], [2.696, 0.381, 11.276], [0.102, 9.086, 12.517], [5.612, 6.841, 7.372], [10.018, 4.666, 8.635], [8.017, 2.945, 10.135], [6.829, 2.666, 13.24], [2.063, 1.444, 7.995], [8.738, 9.006, 10.629], [3.98, 1.221, 6.047], [5.26, 0.381, 6.617], [0.76, 6.857, 7.691], [5.217, 0.581, 8.218], [10.128, 4.132, 6.128], [8.543, 2.496, 7.351], [6.962, 6.324, 8.17], [1.515, 7.2, 6.284], [6.756, 0.891, 6.212], [4.861, 9.972, 9.326], [1.512, 5.769, 11.615], [9.392, 2.161, 10.638], [8.356, -0.148, 14.718], [9.312, 0.175, 6.05], [0.175, 5.544, 12.488], [5.81, 3.975, 11.288], [3.977, 9.65, 15.089], [3.102, 7.544, 6.498], [9.233, 0.832, 11.539], [4.19, 2.93, 13.027], [2.58, 9.858, 12.49], [6.25, 9.415, 9.943], [7.931, 2.797, 14.462], [1.552, -0.04, 10.223], [10.328, 1.721, 9.377], [6.729, 5.414, 9.491], [4.716, 5.662, 14.943], [1.259, 4.335, 6.089], [4.125, 8.691, 8.633], [1.443, 5.691, 10.01], [7.865, 5.227, 7.305], [2.407, 1.551, 6.365], [3.732, -0.634, 19.39], [5.65, 3.678, 12.857], [0.943, 5.465, 8.512], [9.067, 4.085, 7.384], [7.736, 9.151, 9.361], [5.626, 5.012, 13.764], [0.387, 9.993, 7.914], [9.198, 9.768, 11.991], [8.758, 1.41, 14.547], [1.448, 0.438, 5.669], [9.427, 9.488, 15.488], [2.566, 4.5, 11.948], [7.754, 7.709, 8.603], [10.136, 3.232, 11.599], [8.077, 10.421, 8.369], [7.23, 4.336, 10.592], [9.488, 4.436, 12.497], [0.643, 8.482, 5.732], [5.111, 9.277, 6.293], [0.287, 9.986, 6.291], [4.492, 8.036, 7.176], [2.027, 2.975, 5.631], [0.948, 0.635, 8.916], [1.867, 4.512, 7.592], [8.999, 3.932, 13.946], [8.551, 8.542, 23.848], [8.758, -0.118, 19.801], [4.671, 8.535, 25.334], [3.452, 1.512, 21.661], [7.689, 8.538, 19.468], [7.988, 6.029, 16.01], [6.39, -0.502, 20.307], [7.354, 1.414, 20.198], [8.939, 6.753, 19.754], [4.804, 6.552, 21.311], [0.717, -0.22, 24.945], [2.427, 8.379, 19.887], [7.436, -0.207, 23.564], [0.791, 4.972, 21.243], [5.097, 0.681, 17.048], [5.968, -0.212, 24.958], [7.508, 5.321, 19.898], [3.308, 5.026, 23.854], [3.766, 8.505, 21.651], [1.862, 8.528, 25.372], [6.989, 4.508, 17.923], [4.671, 5.029, 25.335], [3.593, 4.978, 21.843], [1.863, 5.025, 25.372], [10.133, 1.182, 17.813], [7.116, 5.041, 25.386], [1.866, 1.526, 25.371], [8.342, 3.318, 19.924], [4.721, 3.285, 23.37], [0.719, 6.778, 24.949], [4.717, -0.217, 23.373], [0.718, 3.278, 24.948], [5.934, 2.781, 17.435], [8.875, 8.553, 21.665], [4.674, 1.537, 25.327], [9.278, 8.668, 18.059], [3.042, -0.328, 17.095], [10.222, 6.837, 21.236], [7.022, 3.041, 15.749], [10.029, -0.23, 21.283], [3.519, 6.593, 19.738], [9.941, 3.413, 21.162], [9.964, -0.208, 23.361], [8.836, 1.555, 21.756], [9.968, 6.786, 23.365], [4.721, 6.777, 23.376], [9.921, 8.541, 25.319], [5.968, 3.288, 24.96], [8.554, 5.041, 23.854], [6.886, 6.767, 18.248], [7.439, 6.789, 23.568], [7.117, 1.539, 25.38], [7.114, 8.539, 25.377], [6.544, 7.22, 20.637], [4.615, 3.182, 21.183], [8.771, 5.107, 21.69], [2.19, -0.222, 23.557], [9.922, 5.036, 25.327], [1.493, 9.2, 18.308], [8.552, 1.542, 23.849], [3.307, 8.529, 23.855], [2.432, 1.34, 18.246], [4.654, -0.093, 21.177], [1.363, -0.352, 16.104], [9.966, 3.29, 23.364], [2.194, 6.776, 23.564], [7.438, 3.295, 23.569], [2.19, 3.277, 23.558], [5.921, 4.798, 20.969], [9.924, 1.538, 25.321], [5.97, 6.785, 24.962], [3.306, 1.529, 23.85], [6.503, 0.022, 17.071], [2.697, 3.129, 12.672], [2.417, 1.97, 11.662], [5.692, 2.546, 19.394], [3.205, 8.0, 16.635], [1.828, 3.051, 13.881], [1.216, 3.104, 16.744], [2.038, 5.143, 19.473], [3.168, 3.763, 19.732], [3.419, 8.26, 15.152], [2.713, 3.167, 15.861], [3.129, 1.538, 15.553], [5.494, 5.741, 16.371], [3.345, 4.829, 15.024], [6.952, 5.85, 17.015], [4.076, 3.394, 17.04], [0.849, 2.013, 18.618], [0.094, 8.899, 16.88], [8.221, 5.042, 11.666], [0.935, 8.802, 21.205], [7.304, 1.139, 17.806], [6.58, 9.209, 17.769], [6.945, -0.132, 15.584], [0.537, 1.506, 20.42], [2.055, 5.284, 17.808], [2.076, 8.129, 14.32], [1.069, 6.819, 19.68], [5.993, 1.604, 21.638], [0.445, 3.759, 19.182], [0.47, 7.355, 16.381]]}, "run_times": ["melt and quench of 2 cells with the learned potential PET-MAD, 64 runs (174 atoms): 2,265 to 5,448 s each on 4 vCPUs (AMD EPYC, Intel Xeon).", "r²SCAN relaxation, 127 runs (174 atoms): 117 to 1,138 s each on 16 vCPUs (AMD EPYC, Intel Xeon).", "HSE06 single point, 4 runs (174 atoms): 547 to 857 s each on 16 vCPUs (AMD EPYC)."]}